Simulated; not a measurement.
{"formula": "NaBr", "space_group": "Fm-3m", "property": "the optical frequencies, with the atoms that move in each", "method": {"name": "lattice dynamics at Γ, starting from the crystal as relaxed in vdW-DF2", "program": "VASP 6.6.1", "run_in": "vdW-DF2", "as_run": ["VASP calculated the vibrations at Γ from displacements in vdW-DF2, for the relaxed crystal."], "in_general": "The harmonic frequencies at the zone centre of the primitive cell are calculated in the ground state's own method and magnetic order, for a metal or an insulator. They leave out the longitudinal shift, anharmonicity and the rest of the zone, so they can't show that a crystal is stable. Against 15 or more crystals' measurements, r²SCAN's and HSE06's highest frequency was typically 2 or 3% off, more if soft. Our DFT code gives the force constants, or VASP the forces on displaced atoms, from which our own scripts take them. The scripts impose the crystal's symmetry and the acoustic sum rule, and find the modes."}, "notes": ["VASP calculated the vibrations at Γ from displacements in vdW-DF2, for the relaxed crystal."], "structure": {"cell": {"a": 6.045}, "sites": [["Na", "4a", 0, 0, 0], ["Br", "4b", 0.5, 0.5, 0.5]], "relaxed_in": "vdW-DF2", "starting_structure": "a measured one from the Crystallography Open Database"}, "values": {"lowest_optical_vibration_at_Γ_in_cm⁻¹": 127, "highest_vibration_at_Γ_without_the_longitudinal_shift_in_cm⁻¹": 127}, "notes_on_the_results": {"notes": ["Optical vibrations at Γ in cm⁻¹: 127 (×3). Its kinetic energy is 78% Na and 22% Br. In a polar crystal these are the transverse frequencies.", "Each element's frequency in cm⁻¹, if one of its atoms moved in every primitive cell, all in step, with the other atoms held, as a root mean square over sites and directions: Na 112 and Br 60. The root mean square of all the frequencies at Γ, with the three acoustic ones as zero, is 90 cm⁻¹."]}, "run_times": {"this_calculation": ["VASP, vdW-DF2 forces in one displaced cell for Γ phonons, 2 runs (2 atoms, 6×6×6 k-mesh): 18 to 22 s each on 16 vCPUs."]}}